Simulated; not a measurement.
{"series": "infrared bands: dissociative adsorption, as the reaction changes (crystal: Si₀.₅Ge₀.₅; face: (001)-2×1; cover of the other sites: H; at the two atoms of one dimer (bare Si and bare Si))", "what_changes": "the reaction", "about": "These values are gathered from the members' own records, and the series may have further members that aren't given here. A pair of members is compared in the methods that have both. The methods disagree on it if two put it in opposite orders, each by more than any stated margin, and it's otherwise too close to tell if one is within that margin. Signs are counted likewise. A percentage is null where the mean size is within the margin. Agreement between methods doesn't show that they're right.", "quantities": [{"quantity": "the harmonic wavenumber of the mean M–H stretch of MH₃, after the step, in cm⁻¹", "methods_and_checks": ["Plane-wave PAW DFT on slabs in VASP 6.6.1, with each method's force constants at its own minimum, for the atoms around the named group alone. In the quantity's name, M stands for an added group's central atom, A for one of the face's own atoms other than C, N, O or a chalcogen, and Hal for a halogen. A mean is over r²SCAN+rVV10's modes of that motion, by our code's assignment, whatever their phase or intensity, so neither it nor a highest mode need be where a member's band peaks. The other methods' modes are matched to those. Anharmonicity, which these values lack, lowers a stretch of H by about 4%, or more if it's hydrogen-bonded. Against 31 measured bands of groups on semiconductors, r²SCAN+rVV10's wavenumbers (with anharmonicity for stretches of H, and otherwise harmonic) are a median 0.6% off, or 12 cm⁻¹, with 12 too high. 30 are within 6%, and the worst is 7% off. Of 23 differences of 20 cm⁻¹ or more between like bands, 23 have the right sign, and their median error is 30%. That passed our marks, which were a median of 2.5%, nine in ten within 6%, four signs in five, and differences to 50%."], "members": [{"member": "Ge₂H₆(g) → GeH₃* + GeH₃*", "note": "Here it's the mean Ge–H stretch of GeH₃ on Si.", "r²SCAN+rVV10": 2131.0, "rev-vdW-DF2": 2054.0, "PBEsol": 2072.0}, {"member": "Si₂H₆(g) → SiH₃* + SiH₃*", "note": "Here it's the mean Si–H stretch of SiH₃ on Si.", "r²SCAN+rVV10": 2203.0, "rev-vdW-DF2": 2135.0, "PBEsol": 2135.0}], "agreement": {"margin": 10.0, "all methods": {"on_each_member's_sign": {"agree": 2, "disagree": 0}, "on_each_pair's_order": {"agree": 1, "disagree": 0}}, "rev-vdW-DF2 against r²SCAN+rVV10": {"on_each_member's_sign": {"agree": 2, "disagree": 0}, "on_each_pair's_order": {"agree": 1, "disagree": 0}, "mean_difference": -72.5, "mean_absolute_difference_as_percent_of_the_mean_size": 3.3, "mean_absolute_difference_in_changes_between_members_as_percent_of_their_mean_size": 12.5}, "PBEsol against r²SCAN+rVV10": {"on_each_member's_sign": {"agree": 2, "disagree": 0}, "on_each_pair's_order": {"agree": 1, "disagree": 0}, "mean_difference": -63.5, "mean_absolute_difference_as_percent_of_the_mean_size": 2.9, "mean_absolute_difference_in_changes_between_members_as_percent_of_their_mean_size": 12.5}}}, {"quantity": "the harmonic wavenumber of the mean umbrella of MH₃, after the step, in cm⁻¹", "methods_and_checks": ["Plane-wave PAW DFT on slabs in VASP 6.6.1, with each method's force constants at its own minimum, for the atoms around the named group alone. In the quantity's name, M stands for an added group's central atom, A for one of the face's own atoms other than C, N, O or a chalcogen, and Hal for a halogen. A mean is over r²SCAN+rVV10's modes of that motion, by our code's assignment, whatever their phase or intensity, so neither it nor a highest mode need be where a member's band peaks. The other methods' modes are matched to those. Anharmonicity, which these values lack, lowers a stretch of H by about 4%, or more if it's hydrogen-bonded. Against 31 measured bands of groups on semiconductors, r²SCAN+rVV10's wavenumbers (with anharmonicity for stretches of H, and otherwise harmonic) are a median 0.6% off, or 12 cm⁻¹, with 12 too high. 30 are within 6%, and the worst is 7% off. Of 23 differences of 20 cm⁻¹ or more between like bands, 23 have the right sign, and their median error is 30%. That passed our marks, which were a median of 2.5%, nine in ten within 6%, four signs in five, and differences to 50%."], "members": [{"member": "Ge₂H₆(g) → GeH₃* + GeH₃*", "note": "Here it's the mean umbrella of GeH₃ on Si.", "r²SCAN+rVV10": 773.0, "rev-vdW-DF2": 747.0, "PBEsol": 736.0}, {"member": "Si₂H₆(g) → SiH₃* + SiH₃*", "note": "Here it's the mean umbrella of SiH₃ on Si.", "r²SCAN+rVV10": 857.0, "rev-vdW-DF2": 830.0, "PBEsol": 805.0}], "agreement": {"margin": 10.0, "all methods": {"on_each_member's_sign": {"agree": 2, "disagree": 0}, "on_each_pair's_order": {"agree": 1, "disagree": 0}}, "rev-vdW-DF2 against r²SCAN+rVV10": {"on_each_member's_sign": {"agree": 2, "disagree": 0}, "on_each_pair's_order": {"agree": 1, "disagree": 0}, "mean_difference": -26.5, "mean_absolute_difference_as_percent_of_the_mean_size": 3.3, "mean_absolute_difference_in_changes_between_members_as_percent_of_their_mean_size": 1.2}, "PBEsol against r²SCAN+rVV10": {"on_each_member's_sign": {"agree": 2, "disagree": 0}, "on_each_pair's_order": {"agree": 1, "disagree": 0}, "mean_difference": -44.5, "mean_absolute_difference_as_percent_of_the_mean_size": 5.5, "mean_absolute_difference_in_changes_between_members_as_percent_of_their_mean_size": 17.9}}}, {"quantity": "the harmonic wavenumber of the highest heavy-atom stretch of MH₃, after the step, in cm⁻¹", "methods_and_checks": ["Plane-wave PAW DFT on slabs in VASP 6.6.1, with each method's force constants at its own minimum, for the atoms around the named group alone. In the quantity's name, M stands for an added group's central atom, A for one of the face's own atoms other than C, N, O or a chalcogen, and Hal for a halogen. A mean is over r²SCAN+rVV10's modes of that motion, by our code's assignment, whatever their phase or intensity, so neither it nor a highest mode need be where a member's band peaks. The other methods' modes are matched to those. Anharmonicity, which these values lack, lowers a stretch of H by about 4%, or more if it's hydrogen-bonded. Against 31 measured bands of groups on semiconductors, r²SCAN+rVV10's wavenumbers (with anharmonicity for stretches of H, and otherwise harmonic) are a median 0.6% off, or 12 cm⁻¹, with 12 too high. 30 are within 6%, and the worst is 7% off. Of 23 differences of 20 cm⁻¹ or more between like bands, 23 have the right sign, and their median error is 30%. That passed our marks, which were a median of 2.5%, nine in ten within 6%, four signs in five, and differences to 50%."], "members": [{"member": "Ge₂H₆(g) → GeH₃* + GeH₃*", "note": "Here it's the highest heavy-atom stretch of GeH₃ on Si.", "r²SCAN+rVV10": 415.0, "rev-vdW-DF2": 401.0, "PBEsol": 404.0}, {"member": "Si₂H₆(g) → SiH₃* + SiH₃*", "note": "Here it's the highest heavy-atom stretch of SiH₃ on Si.", "r²SCAN+rVV10": 467.0, "rev-vdW-DF2": 451.0, "PBEsol": 453.0}], "agreement": {"margin": 10.0, "all methods": {"on_each_member's_sign": {"agree": 2, "disagree": 0}, "on_each_pair's_order": {"agree": 1, "disagree": 0}}, "rev-vdW-DF2 against r²SCAN+rVV10": {"on_each_member's_sign": {"agree": 2, "disagree": 0}, "on_each_pair's_order": {"agree": 1, "disagree": 0}, "mean_difference": -15.0, "mean_absolute_difference_as_percent_of_the_mean_size": 3.4, "mean_absolute_difference_in_changes_between_members_as_percent_of_their_mean_size": 3.8}, "PBEsol against r²SCAN+rVV10": {"on_each_member's_sign": {"agree": 2, "disagree": 0}, "on_each_pair's_order": {"agree": 1, "disagree": 0}, "mean_difference": -12.5, "mean_absolute_difference_as_percent_of_the_mean_size": 2.8, "mean_absolute_difference_in_changes_between_members_as_percent_of_their_mean_size": 5.8}}}]}